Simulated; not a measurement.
{"formula": "ZnNi2O4", "space_group": "I4_1/a", "property": "surface energy and work function", "of": {"face": "(0 0 1)", "terminations": ["half a plane of Zn, with 2 O at 0.88 Å beneath it as cut", "half a plane of Zn, with 2 O at 0.88 Å beneath it as cut"]}, "method": {"name": "r²SCAN on a slab", "program": "dft", "known_error": "In our r²SCAN tests on four faces of Fe and Ni, work functions were 0.25 to 1.0 eV too low, and Fe's mean surface energy matched measurement; other magnets' are untested."}, "notes": ["The slab was started in the crystal's magnetic order, and no other was tried at the face.", "The surface stress is rough: in our test on one face of a metal, it went from 0.8 to 1.9 N/m with the mesh and the thickness.", "The moments are sizes, for each element's outermost atoms, however deep those lie. Each is within a sphere whose radius is about 0.4 of its atom's shortest bond, so a change in that bond at the face changes the value by that alone.", "The cut leaves half of one plane on each side, and a face that ends in a whole plane can have very different values.", "The cut breaks 11.7 Ni–O (1.89 Å) and 5.9 Zn–O (1.95 Å) bonds per nm², for the two new faces together.", "The slab's two sides end in the same planes, but their atoms may lie differently, so its energy and stress are their means, and any pair of numbers has one for each.", "The slab's atoms weren't shaken in DFT, so any distortion that orders the orbitals at the face may have been missed. In our tests with a U on six faces whose ions have a choice of orbitals, shaking lowered two surface energies, by 12 and 23%.", "The slab is bare and stoichiometric. A learned potential (PET-OMat) chose its cut and starting positions, from which r²SCAN relaxed it, with its middle held. A reconstruction may have been missed, and no other thickness was tried.", "The remaining notes are on the crystal's structure and ground state.", "r²SCAN can choose the wrong magnetic order, or give one to a crystal that really has none."], "caution": "Some of these results are doubtful; see the notes after them.", "structure": {"origin_choice": 2, "cell": {"a": 5.843, "c": 8.01}, "sites": [["Zn", "4a", 0, 0.25, 0.125], ["Ni", "8d", 0, 0, 0.5], ["O", "16f", 0.0228, 0.0231, 0.7349]], "relaxed_in": "r²SCAN", "starting_structure": "a calculated one from the Materials Project", "slab": {"atoms": 84, "thickness_A": 12.0, "surface_cell": {"a": 5.84, "b": 11.69, "gamma": 90.0}}}, "values": {"mean_surface_energy_J_per_m2": 1.29, "work_function_eV": [5.18, 5.28], "mean_tensile_surface_stress_averaged_over_directions_N_per_m": 2.8, "outer_atoms_move_out_from_slab_middle_A": [{"Zn": -0.65}, {"Zn": -0.66}], "moment_within_spheres_of_topmost_atoms_μB": [{"Ni": {"least": 0.81, "greatest": 1.13}}, {"Ni": 0.86}], "their_moment_within_spheres_in_the_crystal_μB": [{"Ni": 0.86}, {"Ni": 0.86}]}, "ground_state": {"method": "r²SCAN", "program": "dft", "energy_above_hull_meV_per_atom": 0, "magnetic_order": "ferromagnetic"}, "notes_on_the_results": {"notes": ["In r²SCAN+U (U = 2.4 eV on Ni) the crystal has a gap of 0.19 eV. Here it's relaxed and cut without the U, which our slabs keep only for closed shells, or for magnets with a clear gap. The slab's d or f electrons may still have settled in other orbitals than the crystal's, which isn't checked directly.", "Another cut of this face gives 1.31 J/m², as the mean of its two sides.", "The remaining notes are on the crystal's structure and ground state.", "The gap depends on the magnetic order: on the k-points of the final runs in r²SCAN, an order with opposed spins at +5.5 meV per Ni has a gap about 0.4 eV wider than the given order's.", "Without a U, the gap in r²SCAN of a compound with moments on an open d shell can be several times too narrow."]}, "run_times": {"this_property": ["The learned potential PET-OMat, first guess at the structure, which DFT may not use (14 atoms): 10 s on 4 vCPUs (AMD EPYC).", "The learned potential PET-OMat, screening and relaxations of candidate slabs, 4 runs: from 95 s (at most 194 atoms, 1 face) to 4.6 min (at most 96 atoms, 12 faces) on 16 vCPUs (AMD EPYC), summing to 11 min.", "r²SCAN relaxation in a fixed cell, 6 runs (spin-polarised, cell with vacuum): from 2.1 min (42 atoms, 49 k-points, 6 steps) to 18 min (84 atoms, 28 k-points, 14 steps) on 16 vCPUs (AMD EPYC), summing to 37 min.", "r²SCAN single point, 12 runs (spin-polarised): from 79 s (14 atoms, 1,400 k-points) to 7.8 min (84 atoms, 50 k-points, cell with vacuum) on 16 vCPUs (AMD EPYC), summing to 41 min.", "r²SCAN single point with band energies (84 atoms, 49 k-points, bands at 16 k-points, spin-polarised, cell with vacuum): 6.5 min on 16 vCPUs (AMD EPYC).", "Together these used 26 vCPU-hours.", "These runs were for 6 cuts of its faces together."]}}